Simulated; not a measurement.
{"formula": "Pb5(PO4)3Cl", "space_group": "P6_3/m", "property": "surface energy and band edges", "of": {"face": "(1 0 -1 0)", "terminations": ["Pb, with 2 O at 0.13 Å beneath it as cut", "Pb, with O at 0.91 Å beneath it as cut"]}, "method": {"name": "r²SCAN on a slab, with HSE06 for the band edges that are marked so", "program": "dft", "known_error": "In our tests on ten faces, ionisation energies were on average 0.4 eV off in HSE06 and 0.8 in r²SCAN, and up to 1.1 and 1.7 too low (MgO), and seven faces' affinities 0.3 and 0.4 eV off on average, and up to 0.9 and 1.2; the surface energy is untested."}, "notes": ["The cut parts a slightly buckled plane of atoms, and a face that ends in the whole plane can have very different values.", "The cut breaks 15.0 Pb–O (2.37 to 2.88 Å) and 2.7 Pb–Cl (3.12 Å) bonds per nm², for the two new faces together.", "The slab's two sides differ, so its energy and stress are their means, and any pair of numbers is in the order of the terminations.", "The slab is bare and stoichiometric. A learned potential (PET-OMat) chose its cut and starting positions, from which r²SCAN relaxed it, with its middle held. A reconstruction may have been missed.", "The remaining notes are on the crystal's structure and ground state.", "The gap in r²SCAN is typically 20 to 30% too narrow, by our tests.", "With spin–orbit coupling a gap in r²SCAN is usually too narrow, so it needn't be nearer the real one than the gap without."], "caution": "The crystal's structure or ground state is in some doubt; see the notes after the results.", "values": {"mean_surface_energy_J_per_m2": 0.45, "ionisation_energy_eV": [6.05, 6.3], "electron_affinity_eV": [2.22, 2.48], "ionisation_energy_hse06_eV": [6.53, 6.81], "electron_affinity_hse06_eV": [1.95, 2.23], "mean_tensile_surface_stress_averaged_over_directions_N_per_m": 0.2, "outer_atoms_move_out_from_slab_middle_A": [{"Pb": -0.1}, {"Pb": -0.32}]}, "structure": {"cell": {"a": 10.041, "c": 7.312}, "sites": [["Pb", "4f", "1/3", "2/3", 0.0053], ["Pb", "6h", 0.257, 0.0108, 0.25], ["P", "6h", 0.4108, 0.3778, 0.25], ["O", "6h", 0.1417, 0.6549, 0.25], ["O", "6h", 0.5279, 0.1186, 0.25], ["O", "12i", 0.0889, 0.3612, 0.5798], ["Cl", "2b", 0, 0, 0]], "relaxed_in": "r²SCAN", "starting_structure": "a measured one from the Crystallography Open Database", "slab": {"atoms": 126, "thickness_A": 26.1, "surface_cell": {"a": 7.31, "b": 10.04, "gamma": 90.0}}}, "ground_state": {"method": "r²SCAN", "program": "dft", "energy_above_hull_meV_per_atom": 0, "magnetic_order": "none"}, "notes_on_the_results": {"notes": ["The values leave out spin–orbit coupling, which takes the crystal's gap from 3.83 to 3.41 eV, and can move both band edges.", "The remaining notes are on the crystal's structure and ground state.", "The ground state's band edges weren't searched for again with spin–orbit coupling, so its gap with that may be too wide."]}, "run_times": {"this_property": ["The learned potential PET-OMat, first guess at the structure, which DFT may not use (42 atoms): 14 s on 4 vCPUs (Intel Xeon).", "The learned potential PET-OMat, screening and relaxations of candidate slabs, 8 runs: from 11 s (at most 128 atoms) to 16 min (at most 200 atoms, 6 faces) on 16 vCPUs, summing to 44 min.", "r²SCAN single point, 17 runs: from 22 s (42 atoms, 324 k-points) to 4.6 min (168 atoms, 4 k-points, cell with vacuum) on 16 vCPUs, summing to 31 min.", "r²SCAN single point, 4 runs (42 atoms): from 40 s (16 k-points) to 1.9 min (32 k-points) on 4 vCPUs (Intel Xeon), summing to 4.2 min.", "r²SCAN relaxation in a fixed cell, 7 runs (cell with vacuum): from 87 s (126 atoms, 6 k-points, 9 steps) to 3.0 min (252 atoms, 2 k-points, 10 steps) on 16 vCPUs, summing to 16 min.", "r²SCAN single point with band energies, 3 runs (cell with vacuum): from 2.7 min (126 atoms, 6 k-points, bands at 14 k-points) to 8.8 min (252 atoms, 4 k-points, bands at 10 k-points) on 16 vCPUs (Intel Xeon), summing to 20 min.", "r²SCAN single point with band energies (42 atoms, 12 k-points, bands at 1 k-point): 16 s on 4 vCPUs (Intel Xeon).", "HSE06 single point with band energies (42 atoms, 12 k-points, bands at 2 k-points): 45 s on 16 vCPUs (AMD EPYC).", "HSE06 single point, 3 runs (cell with vacuum): from 93 s (84 atoms, 4 k-points) to 12 min (168 atoms, 2 k-points) on 16 vCPUs, summing to 23 min.", "Together these used 36 vCPU-hours.", "These runs were for 6 cuts of its faces together."]}}